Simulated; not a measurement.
{"formula": "CuSi64", "space_group": "R-3m", "property": "relaxed structure and formation energy", "method": {"name": "r²SCAN", "program": "dft", "known_error": "On alloys and other crystals with few anions or none in our tests, it missed measured formation enthalpies by 0.05 eV per atom and volumes by 1.5% on average. Its competing phases and elements may have used any of our builds. Put on one zero, their energies agreed within 0.13 meV per atom in nine of ten, but about one magnetic run in fifty ended in another state."}, "notes": ["A learned potential took the relaxation's first steps, and DFT finished it. No distortion of lower symmetry was looked for, except any that an order of spins or orbitals brings, so the crystal may be unstable against one.", "The hull is built from a list of measured and predicted phases of these elements, in the same method. Most of those were relaxed by a learned potential and then loosely by DFT, which in a few left the potential's cell as it was.", "In our tests the cohesive energies of 22 transition metals missed by 0.4 eV per atom on average, and a compound carries its elements' errors in proportion.", "The states at the Fermi level are averaged over about 0.1 eV.", "A label such as Si1 counts that element's sites, in the structure's order.", "The formation energy is relative to fcc Cu and diamond Si.", "Our list of phases has no other structure of this formula, so none was compared."], "values": {"formation_energy_eV_per_atom": 0.028, "energy_above_hull_meV_per_atom": 30, "cohesive_energy_eV_per_atom": 4.63, "band_gap_eV": 0.0, "states_at_fermi_level_per_eV_per_atom": 0.1, "unenhanced_sommerfeld_coefficient_mJ_per_K2_per_mol_of_atoms": 0.24, "density_g_per_cm3": 2.38, "volume_Å3_per_atom": 19.96, "magnetic_order": "none", "dimensions_of_bonding": 3, "is_polar": false, "nearest_neighbours_Å": {"Si–Si": 2.34, "Cu–Si": 2.35}, "neighbours": {"Cu": "6 Si at 2.35 Å", "Si1, Si2, Si3, Si4, Si5, Si7, Si8, Si9 and Si10": "4 Si at 2.34 to 2.37 Å [tetrahedron]", "Si6": "4 Si (1 at 2.34, 1 at 2.36 and 2 at 2.46 Å) and 1 Cu at 2.35 Å"}, "lowest_mixture_of_other_formulas": [{"formula": "Si", "share_of_atoms": 0.981}, {"formula": "Cu4Si", "space_group": "P2_13", "share_of_atoms": 0.019, "formation_energy_eV_per_atom": -0.081, "structure_is_from": "our own calculations"}], "energy_above_that_mixture_meV_per_atom": 30}, "structure": {"cell": {"a": 15.425, "c": 18.892}, "sites": [["Cu", "3a", 0, 0, 0], ["Si", "6c", 0, 0, 0.186], ["Si", "6c", 0, 0, 0.3113], ["Si", "18h", 0.0831, 0.9169, 0.3538], ["Si", "18h", 0.083, 0.917, 0.4787], ["Si", "18h", 0.0839, 0.9161, 0.8535], ["Si", "18h", 0.0867, 0.9133, 0.9783], ["Si", "18h", 0.1649, 0.8351, 0.6434], ["Si", "18h", 0.1665, 0.8335, 0.5189], ["Si", "36i", 0.0003, 0.2505, 0.8119], ["Si", "36i", 0.0004, 0.2501, 0.3128]], "relaxed_in": "r²SCAN", "before_relaxation": {"source": "a calculated one from the Open Quantum Materials Database", "space_group": "R-3m", "cell": {"a": 15.49, "c": 18.959}, "sites": [["Cu", "3a", 0, 0, 0], ["Si", "6c", 0, 0, 0.1854], ["Si", "6c", 0, 0, 0.3109], ["Si", "18h", 0.083, 0.917, 0.3537], ["Si", "18h", 0.083, 0.917, 0.4786], ["Si", "18h", 0.084, 0.916, 0.8537], ["Si", "18h", 0.0869, 0.9131, 0.9784], ["Si", "18h", 0.1648, 0.8352, 0.6434], ["Si", "18h", 0.1665, 0.8335, 0.5188], ["Si", "36i", 0.0004, 0.2505, 0.8119], ["Si", "36i", 0.0005, 0.2501, 0.3128]]}}, "notes_on_the_results": {"notes": ["No moments survive from a start with parallel spins.", "Its Fermi level lies about 0.2 eV above a gap of about 0.6 eV, with 1 electron between them for every 65 atoms."]}, "run_times": {"relaxation_and_ground_state": ["The learned potential PET-MAD, first guess at the structure, which DFT may not use (65 atoms): 12 s on 4 vCPUs (AMD EPYC).", "r²SCAN single point, 5 runs (65 atoms): from 10 s (32 k-points, light settings) to 77 s (196 k-points, spin-polarised) on 16 vCPUs (AMD EPYC), summing to 2.9 min.", "r²SCAN relaxation (65 atoms, 32 k-points, 5 steps): 24 s on 16 vCPUs (AMD EPYC).", "r²SCAN single point with band energies (65 atoms, 54 k-points, bands at 42 k-points): 45 s on 16 vCPUs (AMD EPYC).", "Together these used 65 vCPU-minutes."]}}